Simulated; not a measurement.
{"formula": "SrCa2Bi2", "space_group": "P-3m1", "property": "lattice thermal conductivity", "of": {"temperature_K": 300}, "method": {"name": "the phonons' Boltzmann equation with three-phonon, four-phonon and isotope scattering, and wave-like tunnelling between branches, on forces from r²SCAN+rVV10", "program": "The DFT code, phono3py 4.13 and FourPhonon 1.3, with our own scripts for the force constants", "known_error": "In our test of r²SCAN near 300 K on 44 crystals that are bonded in three dimensions, it lay typically 13% above single crystals' measured values and 50% above polycrystals', and one in ten was off by a factor of 2."}, "notes": ["The crystal is taken as perfectly ordered, and any mixing of its elements on one kind of site, as in a solid solution, would usually lower the conductivity, and greatly if their masses differ widely.", "The conductivity is a mean over directions, for the perfect lattice as it is at 0 K, whether or not that survives to this temperature.", "The force constants were fitted to the forces in 114 randomly displaced supercells, with Born charges found by perturbation theory with r²SCAN.", "The strongest bonds set the cubic forces' share, which says little of a loosely held atom.", "The carriers' medians are weighted by the heat that each mode carries, and that of the free path needn't be the product of the other two. These medians follow whichever modes still carry the heat, so more scattering can raise them.", "Branches are counted from the lowest at each wavevector.", "The phonons' mesh has 2,475 wavevectors, and a listed mode's share of the heat is that of all its equivalent wavevectors together. The modes nearest Γ also stand for the longer waves that the mesh misses, so their shares, and those of the lowest frequencies, depend on the mesh.", "Tunnelling between branches is in the conductivity, and is left out of the shares of the heat and of the medians.", "The grains' walls are taken to scatter every phonon. The values by axis within one grain include tunnelling.", "Wavevectors q are in the reciprocal axes of the conventional cell.", "The vibrations are calculated without spin–orbit coupling, which can shift them with such heavy atoms.", "The remaining notes are on the crystal's structure and ground state.", "Without spin–orbit coupling, the gap in r²SCAN+rVV10 of a compound of Pb, Bi or Po can be far wider than the real one, as it is in PbTe and Bi₂Te₃.", "With spin–orbit coupling a gap in r²SCAN+rVV10 is usually too narrow, so it needn't be nearer the real one than the gap without."], "values": {"conductivity_W_per_m_K": 2.6, "conductivity_by_axis_W_per_m_K": {"a": 2.5, "b": 2.5, "c": 2.7}, "isotopically_pure_conductivity_W_per_m_K": 2.6, "conductivity_in_100_nm_grains_W_per_m_K": 1.6, "conductivity_by_axis_within_one_100_nm_grain_W_per_m_K": {"a": 1.6, "b": 1.6, "c": 1.6}, "frequency_below_which_heat_is_carried_in_100_nm_grains_cm-1": {"50%": 40, "90%": 74}, "percent_of_heat_by_the_lowest_three_branches_in_100_nm_grains": 72, "lattice_thermal_diffusivity_mm2_per_s": 2.4, "isochoric_heat_capacity_MJ_per_m3_K": 1.07, "heat_carriers": {"median_free_path_nm": 46, "median_speed_km_per_s": 1.7, "median_lifetime_ps": 26, "percent_of_heat_capacity_that_carries_half_the_heat": 1.3}, "frequency_below_which_heat_is_carried_cm-1": {"50%": 30, "90%": 67}, "percent_of_heat_by_frequency_cm-1": {"0 to 10": 5, "10 to 20": 22, "20 to 30": 22, "30 to 40": 17, "40 to 50": 11, "50 to 60": 8, "60 to 70": 7, "70 to 80": 3, "80 to 90": 0, "over 90": 5}, "percent_of_heat_by_branch": {"1": 26, "2": 25, "3": 30, "4": 5, "5": 6, "6": 2, "7 to 15": 5}, "modes_that_carry_the_most_heat": [{"branch": 3, "at": "q = (1/15, 0, 0)", "equivalent_wavevectors": 6, "frequency_cm-1": 16, "speed_km_per_s": 3.2, "lifetime_ps": 110, "percent_of_heat": 4.8}, {"branch": 3, "at": "q = (0, 1/15, 1/11)", "equivalent_wavevectors": 6, "frequency_cm-1": 21, "speed_km_per_s": 3.3, "lifetime_ps": 110, "percent_of_heat": 3.9}, {"branch": 3, "at": "q = (0, 0, 1/11)", "equivalent_wavevectors": 2, "frequency_cm-1": 10, "speed_km_per_s": 2.6, "lifetime_ps": 430, "percent_of_heat": 3.1}, {"branch": 2, "at": "q = (1/15, 0, 1/11)", "equivalent_wavevectors": 6, "frequency_cm-1": 12, "speed_km_per_s": 1.9, "lifetime_ps": 250, "percent_of_heat": 3.1}, {"branch": 1, "at": "q = (1/15, 0, 1/11)", "equivalent_wavevectors": 6, "frequency_cm-1": 10, "speed_km_per_s": 1.7, "lifetime_ps": 300, "percent_of_heat": 3.0}, {"branch": 3, "at": "q = (1/15, 1/15, 1/11)", "equivalent_wavevectors": 12, "frequency_cm-1": 31, "speed_km_per_s": 3.1, "lifetime_ps": 30, "percent_of_heat": 1.6}, {"branch": 3, "at": "q = (1/15, 0, 1/11)", "equivalent_wavevectors": 6, "frequency_cm-1": 21, "speed_km_per_s": 3.3, "lifetime_ps": 42, "percent_of_heat": 1.5}, {"branch": 3, "at": "q = (1/15, 1/15, 0)", "equivalent_wavevectors": 6, "frequency_cm-1": 28, "speed_km_per_s": 3.0, "lifetime_ps": 42, "percent_of_heat": 1.1}], "heat_capacity_weighted_anharmonic_linewidth_percent_of_frequency": 1.7, "cubic_forces_at_classical_thermal_displacements_percent_of_harmonic": 20, "four_phonon_percent_of_heat_carrying_phonons_scattering": 7, "tunnelling_percent_of_conductivity": 2}, "structure": {"cell": {"a": 5.196, "c": 8.036}, "sites": [["Sr", "1a", 0, 0, 0], ["Ca", "2d", "1/3", "2/3", 0.3542], ["Bi", "2d", "1/3", "2/3", 0.765]], "relaxed_in": "r²SCAN+rVV10", "starting_structure": "a calculated one from the Alexandria database"}, "ground_state": {"method": "r²SCAN+rVV10", "program": "dft", "energy_above_hull_meV_per_atom": 0, "magnetic_order": "none"}, "notes_on_the_results": {"notes": ["The conductivity would be 8% higher without four-phonon scattering, and 1% lower in the relaxation-time approximation.", "Our own correction for the longest sound waves, which phono3py's mesh samples poorly, gives 9% of the conductivity.", "By the fitted force constants, the lowest optical mode at Γ is 58 cm⁻¹, moving the atoms mostly perpendicular to c, with 92% of its kinetic energy on Bi; and the lowest mode of the waves that double the cell, at L, is 35 cm⁻¹, with 77% of its kinetic energy on Bi, 12% on Sr and 11% on Ca. Under 40 cm⁻¹ the fit can be off by tens of cm⁻¹, and can hide a weak instability. A mode can be low because its atoms are heavy, so these shares needn't show which atom is held most loosely.", "A separate calculation of its harmonic spectrum, by frozen waves, found no imaginary mode at its own wavevectors."]}, "run_times": {"this_property": ["Drawing of randomly displaced supercells: 1 s on 4 vCPUs (AMD EPYC).", "r²SCAN+rVV10 single point, 72 runs: from 8 s (25 atoms, 2×2×2 k-mesh) to 27 s (30 atoms, 18 k-points) on 16 vCPUs (AMD EPYC), summing to 15 min.", "r²SCAN+rVV10 single point, 46 runs: from 15 s (20 atoms, 2×2×2 k-mesh) to 26 s (30 atoms, 4 k-points) on 4 vCPUs (AMD EPYC), summing to 15 min.", "r²SCAN DFPT permittivity and Born charges with their ground state (5 atoms, 144 k-points, 486-point k-mesh for the density and further k-points of its own for the field's response): 27 s on 16 vCPUs (AMD EPYC).", "phono3py and FourPhonon, phonon Boltzmann transport with three-phonon scattering and randomly sampled four-phonon processes, after a fit of force constants to given forces (5 atoms, 2,475 three-phonon q-points): 2.5 min on 16 vCPUs (Intel Xeon).", "Together these used 5.7 vCPU-hours."]}}